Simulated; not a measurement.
{"formula": "C12H16O2", "space_group": "P2_1/c", "property": "relaxed structure and formation energy", "method": {"name": "r²SCAN+rVV10", "program": "dft", "known_error": "On molecular and organic crystals with hydrogen in our tests, none with a Hubbard U, it put 14 formation energies 0.1 eV per atom below their measured enthalpies, and made volumes 5% too small, on average. Its competing phases and elements may have used any of our builds. Put on one zero, their energies agreed within 0.13 meV per atom in nine of ten, but about one magnetic run in fifty ended in another state."}, "notes": ["A learned potential took the relaxation's first steps, and DFT finished it. No distortion of lower symmetry was looked for, except any that an order of spins or orbitals brings, so the crystal may be unstable against one.", "The hull is built from a list of measured and predicted phases of these elements, in the same method. Most of those were relaxed by a learned potential and then loosely by DFT, which in a few left the potential's cell as it was.", "The formation energy leaves out zero-point energy, which matters with so much hydrogen.", "The cohesive energy is relative to free atoms, and not to free molecules.", "An organic compound can lie far above the hull and still keep, since its bonds change only over high barriers.", "The groups are judged by their atoms' distances, and leave out bonds to metals.", "A label such as C1 counts that element's sites, in the structure's order.", "The formation energy is relative to graphite, H₂ molecules and O₂ molecules.", "Our list of phases has no other structure of this formula, so none was compared.", "In a crystal of molecules, the gap in r²SCAN+rVV10 was typically 35 to 45% narrower than by G₀W₀ in our tests."], "values": {"formation_energy_eV_per_atom": -0.195, "energy_above_hull_meV_per_atom": 147, "cohesive_energy_eV_per_atom": 4.71, "band_gap_eV": 3.75, "gap_is_direct": false, "least_direct_gap_eV": 3.77, "density_g_per_cm3": 1.39, "volume_Å3_per_atom": 7.68, "magnetic_order": "none", "covalent_groups_of_non_metals_per_formula_unit": {"C12H16O2": 1}, "dimensions_of_bonding": 0, "is_polar": false, "nearest_neighbours_Å": {"C–H": 1.09, "C–O": 1.22, "C–C": 1.51}, "neighbours": {"C1": "1 O at 1.22 Å and 2 C at 1.51 and 1.52 Å", "C2": "4 C at 1.51 to 1.58 Å", "C3": "1 H at 1.09 Å and 3 C (1 at 1.54, 1 at 1.55 and 1 at 1.58 Å)", "C4 and C6": "2 H at 1.09 to 1.10 Å (107 to 108° apart) and 2 C at 1.51 to 1.54 Å (C–C–C 106°)", "C5": "3 H at 1.09 Å and 1 C at 1.51 Å", "H1, H2, H3, H4, H5, H6, H7 and H8": "1 C at 1.09 to 1.10 Å", "O": "1 C at 1.22 Å"}, "lowest_mixture_of_other_formulas": [{"formula": "CH4", "space_group": "I-43m", "share_of_atoms": 0.5, "formation_energy_eV_per_atom": -0.258, "structure_is_from": "the Materials Project"}, {"formula": "C", "share_of_atoms": 0.3}, {"formula": "H2O", "space_group": "R-3", "share_of_atoms": 0.2, "formation_energy_eV_per_atom": -1.067, "structure_is_from": "the Materials Project"}], "energy_above_that_mixture_meV_per_atom": 147}, "structure": {"cell": {"a": 6.97, "b": 6.235, "c": 11.767, "beta": 115.76}, "sites": [["C", "4e", 0.0038, 0.0715, 0.317], ["C", "4e", 0.0879, 0.0951, 0.4587], ["C", "4e", 0.1122, 0.6355, 0.0183], ["C", "4e", 0.2366, 0.5692, 0.2439], ["C", "4e", 0.2757, 0.2462, 0.5134], ["C", "4e", 0.302, 0.6699, 0.1475], ["H", "4e", 0.0962, 0.7643, 0.9518], ["H", "4e", 0.229, 0.0944, 0.972], ["H", "4e", 0.2845, 0.0994, 0.7635], ["H", "4e", 0.2987, 0.652, 0.3344], ["H", "4e", 0.3343, 0.2385, 0.1153], ["H", "4e", 0.3245, 0.6578, 0.6652], ["H", "4e", 0.4056, 0.1895, 0.4928], ["H", "4e", 0.4505, 0.6038, 0.1521], ["O", "4e", 0.1151, 0.0511, 0.2616]], "relaxed_in": "r²SCAN+rVV10", "before_relaxation": {"source": "a measured one from the Crystallography Open Database", "space_group": "P2_1/c", "cell": {"a": 7.022, "b": 6.426, "c": 12, "beta": 115.54}, "sites": [["C", "4e", 0.0067, 0.0711, 0.3208], ["C", "4e", 0.0886, 0.0925, 0.4602], ["C", "4e", 0.1114, 0.6315, 0.0183], ["C", "4e", 0.2311, 0.5676, 0.2391], ["C", "4e", 0.2738, 0.2416, 0.5136], ["C", "4e", 0.2968, 0.6676, 0.1453], ["H", "4e", 0.0931, 0.7461, 0.9581], ["H", "4e", 0.2295, 0.1204, 0.9767], ["H", "4e", 0.284, 0.0771, 0.7572], ["H", "4e", 0.2875, 0.6477, 0.3171], ["H", "4e", 0.3227, 0.2492, 0.1032], ["H", "4e", 0.323, 0.6817, 0.6619], ["H", "4e", 0.3888, 0.1906, 0.4953], ["H", "4e", 0.4269, 0.6018, 0.1491], ["O", "4e", 0.1178, 0.0556, 0.267]]}}, "measured": ["Measured at 150 K: a = 7.022 Å, b = 6.426 Å, c = 12.000 Å and β = 115.54° (Journal of the American Chemical Society, 2008; COD 4111365). The relaxed volume is 5.7% smaller. In the measured cell, the relaxed fractional coordinates put every atom but H within 0.07 Å of its measured place, and every H within 0.19 Å. A measured place of H is often rough, above all where it was found with X-rays, which hardly see H and put it too near the atom that it is bonded to."], "notes_on_the_results": {"notes": ["Its volume ends 6% smaller than in the measured structure from which it began. The calculation leaves out thermal and zero-point expansion.", "The strongest bonds, judged by their lengths, form separate C₁₂H₁₆O₂ groups, and the shortest contact between those is H–H at 2.23 Å. Between atoms other than H it is C–O at 3.13 Å.", "No moments survive from a start with parallel spins.", "The band gap is indirect, from a point near k = (0.43, 0, −0.21) to Γ. The least direct gap lies at a point near k = (0.35, 0, −0.15). Here k is in the reciprocal axes of the conventional cell."]}, "run_times": {"relaxation_and_ground_state": ["The learned potential PET-MAD, first guess at the structure, which DFT may not use (60 atoms): 28 s on 4 vCPUs (Intel Xeon).", "r²SCAN+rVV10 single point (60 atoms, 18 k-points, spin-polarised): 15 s on 16 vCPUs (Intel Xeon).", "r²SCAN+rVV10 relaxation, 2 runs (60 atoms): 10 s (18 k-points, 14 steps) and 22 s (90 k-points, 2 steps) on 16 vCPUs.", "r²SCAN+rVV10 single point with band energies, 3 runs (60 atoms, 24 k-points): from 8 s (bands at 10 k-points) to 18 s (bands at 76 k-points) on 16 vCPUs (Intel Xeon), summing to 37 s.", "Together these used 24 vCPU-minutes."]}}